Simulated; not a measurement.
{"formula": "GdVO3", "space_group": "P-1", "property": "infrared spectrum", "method": {"name": "r²SCAN+U (U = 1 eV on V), from the harmonic vibrations at Γ and the Born charges, with those charges from Berry phases, and with the electronic permittivity in HSE06", "program": "dft", "known_error": "In our tests of r²SCAN on 200 measured infrared and Raman lines of 41 crystals, half of the frequencies were within 1.6% and nine in ten within 7%, soft ones worst, but no intensity was compared with a measurement; none of those tests was on a magnet."}, "notes": ["In our tests HSE06's electronic permittivity was 5% below the measured one in MnO, and 7 to 25% below PBEsol+U's in four oxides.", "By symmetry, the optical modes are 15Ag, seen in Raman spectra alone; and 12Au, seen in infrared spectra alone.", "Only a few kinds of bond are examined in naming a mode's motion, so it may also stretch others.", "The lines are at their harmonic, transverse frequencies. Stability away from Γ wasn't calculated. Intensities are areas, averaged over directions and for a mole of the formula as it's written. A relative one has the largest as 100, and is null where symmetry forbids the line. Only the main shares of the kinetic energy are given.", "The remaining notes are on the crystal's structure and ground state.", "In our tests on oxides, the gap in r²SCAN with a U missed measured ones by 0.5 eV on average, and was about as often too wide as too narrow.", "r²SCAN+U can choose the wrong magnetic order, or give one to a crystal that really has none.", "With a U, an order of the d orbitals can distort a crystal far more than it really does."], "caution": "The crystal's structure or ground state is in some doubt; see the notes after the results.", "values": {"infrared_active_lines": 12, "strongest_line_cm-1": 364, "its_intensity_km_per_mol": 1111, "total_intensity_km_per_mol": 4835, "highest_polar_longitudinal_frequency_cm-1": 691, "lines": [{"frequency_cm-1": 130, "symmetry": "Ag", "relative_intensity": null, "raman_active": true, "kinetic_energy": "Gd 98%"}, {"frequency_cm-1": 155, "symmetry": "Ag", "relative_intensity": null, "raman_active": true, "kinetic_energy": "Gd 90%"}, {"frequency_cm-1": 160, "symmetry": "Ag", "relative_intensity": null, "raman_active": true, "kinetic_energy": "Gd 94%"}, {"frequency_cm-1": 161, "symmetry": "Au", "relative_intensity": 12, "raman_active": false, "kinetic_energy": "V 45%, Gd 34%, O 21%"}, {"frequency_cm-1": 182, "symmetry": "Au", "relative_intensity": 12, "raman_active": false, "kinetic_energy": "V 38%, Gd 36%, O 26%"}, {"frequency_cm-1": 197, "symmetry": "Au", "relative_intensity": 32, "raman_active": false, "kinetic_energy": "O 46%, Gd 35%, V 19%"}, {"frequency_cm-1": 249, "symmetry": "Ag", "relative_intensity": null, "raman_active": true, "kinetic_energy": "V 93%"}, {"frequency_cm-1": 261, "symmetry": "Ag", "relative_intensity": null, "raman_active": true, "kinetic_energy": "O 94%"}, {"frequency_cm-1": 279, "symmetry": "Ag", "relative_intensity": null, "raman_active": true, "kinetic_energy": "O 82%, V 17%"}, {"frequency_cm-1": 318, "symmetry": "Au", "relative_intensity": 51, "raman_active": false, "kinetic_energy": "O 69%, V 30%"}, {"frequency_cm-1": 319, "symmetry": "Ag", "relative_intensity": null, "raman_active": true, "kinetic_energy": "V 71%, O 29%", "motion": "stretches V–O"}, {"frequency_cm-1": 326, "symmetry": "Au", "relative_intensity": 17, "raman_active": false, "kinetic_energy": "O 88%"}, {"frequency_cm-1": 328, "symmetry": "Ag", "relative_intensity": null, "raman_active": true, "kinetic_energy": "V 60%, O 38%"}, {"frequency_cm-1": 340, "symmetry": "Ag", "relative_intensity": null, "raman_active": true, "kinetic_energy": "O 59%, V 38%"}, {"frequency_cm-1": 364, "symmetry": "Au", "relative_intensity": 100, "raman_active": false, "kinetic_energy": "O 79%, V 19%", "motion": "stretches V–O"}, {"frequency_cm-1": 376, "symmetry": "Au", "relative_intensity": 36, "raman_active": false, "kinetic_energy": "O 64%, V 33%"}, {"frequency_cm-1": 397, "symmetry": "Ag", "relative_intensity": null, "raman_active": true, "kinetic_energy": "O 96%", "motion": "stretches V–O"}, {"frequency_cm-1": 412, "symmetry": "Au", "relative_intensity": 79, "raman_active": false, "kinetic_energy": "O 75%, V 24%", "motion": "stretches V–O"}, {"frequency_cm-1": 420, "symmetry": "Au", "relative_intensity": 62, "raman_active": false, "kinetic_energy": "O 90%", "motion": "stretches V–O"}, {"frequency_cm-1": 421, "symmetry": "Ag", "relative_intensity": null, "raman_active": true, "kinetic_energy": "O 94%", "motion": "stretches V–O"}, {"frequency_cm-1": 448, "symmetry": "Ag", "relative_intensity": null, "raman_active": true, "kinetic_energy": "O 94%", "motion": "stretches V–O"}, {"frequency_cm-1": 475, "symmetry": "Au", "relative_intensity": 10, "raman_active": false, "kinetic_energy": "O 94%", "motion": "stretches V–O"}, {"frequency_cm-1": 479, "symmetry": "Au", "relative_intensity": 20, "raman_active": false, "kinetic_energy": "O 93%", "motion": "stretches V–O"}, {"frequency_cm-1": 505, "symmetry": "Ag", "relative_intensity": null, "raman_active": true, "kinetic_energy": "O 98%", "motion": "stretches V–O"}, {"frequency_cm-1": 519, "symmetry": "Ag", "relative_intensity": null, "raman_active": true, "kinetic_energy": "O 99%", "motion": "stretches V–O"}, {"frequency_cm-1": 581, "symmetry": "Au", "relative_intensity": 3, "raman_active": false, "kinetic_energy": "O 99%", "motion": "stretches V–O"}, {"frequency_cm-1": 635, "symmetry": "Ag", "relative_intensity": null, "raman_active": true, "kinetic_energy": "O 100%", "motion": "stretches V–O"}]}, "structure": {"cell": {"a": 5.391, "b": 5.445, "c": 5.753, "alpha": 117.46, "beta": 90.48, "gamma": 118.72}, "sites": [["Gd", "2i", 0.135, 0.2639, 0.3966], ["V", "2i", 0.338, 0.6882, 0.0302], ["O", "2i", 0.0626, 0.7679, 0.2317], ["O", "2i", 0.2886, 0.814, 0.768], ["O", "2i", 0.466, 0.5248, 0.2322]], "relaxed_in": "r²SCAN+U (U = 1 eV on V)", "starting_structure": "a calculated one from the Open Quantum Materials Database"}, "ground_state": {"method": "r²SCAN+U", "program": "dft", "energy_above_hull_meV_per_atom": 163, "magnetic_order": "ferrimagnetic", "kind_of_order_is_decided_in_this_method": false}, "notes_on_the_results": {"notes": ["The Born charges, as means over directions and each element's atoms, are 4.18 for Gd, 3.43 for V and −2.54 for O. A line's dipole needn't follow from the mean Born charges, since their principal values run from 2.52 to 4.05 for V and from −3.38 to −1.51 for O.", "The remaining notes are on the crystal's structure and ground state.", "The crystal's relaxation began in space group R-3 with 10 atoms in the primitive cell, and didn't keep that symmetry.", "The crystal lies 163 meV per atom above another structure of this formula, one from the Materials Project in space group Pnma.", "The magnetic order is undecided, since the lowest states are too close to rank with confidence.", "The gap depends on the order: in r²SCAN+U and on the same k-points, another state, with opposed spins and no net moment, has a gap that is 0.20 eV wider."]}, "run_times": {"this_property": ["r²SCAN+U finite-difference Γ-point phonons with their ground state (10 atoms, 210 k-points, spin-polarised): 16 min on 16 vCPUs (AMD EPYC).", "r²SCAN+U single point with Berry-phase polarisation, 31 runs (10 atoms, 7×7×7 k-mesh, spin-polarised): 80 s to 2.2 min each on 16 vCPUs, summing to 59 min.", "HSE06 single point (10 atoms, 4×4×4 k-mesh, spin-polarised): 3.4 min on 16 vCPUs (AMD EPYC).", "HSE06 DFPT permittivity and Born charges with their ground state (10 atoms, 4×4×4 k-mesh, spin-polarised): 14 min on 32 vCPUs (AMD EPYC).", "Together these used 28 vCPU-hours."]}}